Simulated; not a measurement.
{"formula": "NH4ReO4", "space_group": "I4_1/a", "property": "relaxed structure and formation energy", "method": {"name": "r²SCAN+rVV10", "program": "dft", "known_error": "On molecular and organic crystals with hydrogen in our tests, none with a Hubbard U, it put 14 formation energies 0.1 eV per atom below their measured enthalpies, and made volumes 5% too small, on average. Its competing phases and elements may have used any of our builds. Put on one zero, their energies agreed within 0.13 meV per atom in nine of ten, but about one magnetic run in fifty ended in another state."}, "notes": ["A learned potential took the relaxation's first steps, and DFT finished it. No distortion of lower symmetry was looked for, except any that an order of spins or orbitals brings, so the crystal may be unstable against one.", "The values with spin–orbit coupling rest on a further run, with no atom moved. All the others leave it out.", "The hull is built from a list of measured and predicted phases of these elements, in the same method. Most of those were relaxed by a learned potential and then loosely by DFT, which in a few left the potential's cell as it was.", "In our tests the cohesive energies of 22 transition metals missed by 0.4 eV per atom on average, and a compound carries its elements' errors in proportion.", "The formation energy leaves out zero-point energy, which matters with so much hydrogen, and in our tests those of compounds rich in N–H bonds lay 0.06 to 0.19 eV per atom below their measured enthalpies.", "The cohesive energy is relative to free atoms, and not to free molecules.", "Our list of phases has no other structure of this formula, so none was compared.", "In a crystal of molecules, the gap in r²SCAN+rVV10 was typically 35 to 45% narrower than by G₀W₀ in our tests."], "values": {"formation_energy_eV_per_atom": -1.185, "energy_above_hull_meV_per_atom": 0, "cohesive_energy_eV_per_atom": 4.54, "band_gap_eV": 4.63, "gap_is_direct": true, "least_direct_gap_eV": 4.63, "density_g_per_cm3": 4.12, "volume_Å3_per_atom": 10.81, "magnetic_order": "none", "formation_energy_with_spin_orbit_eV_per_atom": -1.178, "band_gap_with_spin_orbit_eV": 4.59, "least_direct_gap_with_spin_orbit_eV": 4.59, "dimensions_of_bonding": 0, "is_polar": false, "nearest_neighbours_Å": {"N–H": 1.03, "Re–O": 1.73}, "neighbours": {"N": "4 H at 1.03 Å", "H": "1 N at 1.03 Å, facing 1 O at 1.83 Å (N–H···O 163°)", "Re": "4 O at 1.73 Å [ReO₄ tetrahedron]", "O": "1 Re at 1.73 Å"}, "lowest_mixture_of_other_formulas": [{"formula": "H2O", "space_group": "R-3", "share_of_atoms": 0.6, "formation_energy_eV_per_atom": -1.067, "structure_is_from": "the Materials Project"}, {"formula": "ReO2", "space_group": "Pbcn", "share_of_atoms": 0.3, "formation_energy_eV_per_atom": -1.69, "structure_is_from": "the Materials Project"}, {"formula": "N2", "space_group": "P4_2/mnm", "share_of_atoms": 0.1, "formation_energy_eV_per_atom": -0.047, "structure_is_from": "the Materials Project"}], "energy_above_that_mixture_meV_per_atom": -33}, "measured": ["Measured at 80 K: a = 6.003 Å and c = 12.412 Å (Swainson and Brown, Acta Crystallographica B, 1997; COD 2101659). That crystal had deuterium in place of hydrogen. The relaxed volume is 3.3% smaller. In the measured cell, the relaxed fractional coordinates put every atom within 0.05 Å of its measured place.", "The measured enthalpy of formation is −1.011 eV per atom, taken here to be of the form with space group I4_1/a (Johnson, Journal of the Chemical Society, Dalton Transactions, 1990).", "The measured refractive index is 1.679, for light polarised along c, by grain immersion in white light, on a powder (Swanson et al., NBS Circular 539, 1960).", "The measured refractive index is 1.646, for light polarised in the basal plane, by grain immersion in white light, on a powder (Swanson et al., NBS Circular 539, 1960).", "The measured quadrupole coupling of its Re atoms is 110.62 MHz, for ¹⁸⁷Re, and dependent on temperature, at 291.8 K, by nuclear quadrupole and magnetic resonance, on a powder (Widdifield et al., 2011).", "A measured enthalpy of formation is usually for about 298 K, and from the elements in their standard states. It includes zero-point motion and the heat that the compound and its elements take up from 0 K, which a calculated formation energy leaves out.", "Measured: density 3.97 g/cm³ (298 K).", "Measured: density 3.97 g/cm³.", "Measured: formation enthalpy -945.6 kJ/mol, or -0.98 eV/atom (298 K).", "Measured: formation enthalpy -945.6 kJ/mol (298 K).", "Measured: volume 11.21 Å³/atom (120 K, diffraction).", "Measured: volume 11.18 Å³/atom (80 K, diffraction)."], "structure": {"origin_choice": 2, "cell": {"a": 5.965, "c": 12.152}, "sites": [["N", "4a", 0, 0.25, 0.125], ["H", "16f", 0.0478, 0.1192, 0.1747], ["Re", "4b", 0, 0.25, 0.625], ["O", "16f", 0.1293, 0.4501, 0.7062]], "relaxed_in": "r²SCAN+rVV10", "before_relaxation": {"source": "a measured one, of the deuterated compound, from the Crystallography Open Database", "space_group": "I4_1/a", "origin_choice": 2, "cell": {"a": 6.003, "c": 12.412}, "sites": [["N", "4a", 0, 0.25, 0.125], ["H", "16f", 0.045, 0.1181, 0.1727], ["Re", "4b", 0, 0.25, 0.625], ["O", "16f", 0.1242, 0.4528, 0.7043]]}}, "notes_on_the_results": {"notes": ["The strongest bonds, judged by their lengths, form separate NH₄ and ReO₄ groups, and the shortest contact between those is H–O at 1.83 Å. Between atoms other than H it is N–O at 2.83 Å.", "The formation energy is relative to N₂ molecules, H₂ molecules, hcp Re and O₂ molecules.", "No moments survive from a start with parallel spins.", "The band gap is direct, at Γ."]}, "run_times": {"relaxation_and_ground_state": ["r²SCAN+rVV10 single point, 2 runs (20 atoms): 9 s (32 k-points) and 18 s (36 k-points, spin-polarised) on 4 vCPUs (Intel Xeon).", "r²SCAN+rVV10 relaxation, 2 runs (20 atoms): 5 s (200 k-points, 2 steps) and 6 s (36 k-points, 8 steps) on 16 vCPUs (AMD EPYC).", "r²SCAN+rVV10 single point with band energies (20 atoms, 4×4×4 k-mesh, bands at 62 k-points): 9 s on 16 vCPUs (Intel Xeon).", "r²SCAN+rVV10 single point with band energies (20 atoms, 4×4×4 k-mesh, bands at 3 k-points): 18 s on 4 vCPUs (Intel Xeon).", "r²SCAN+rVV10+SOC single point with band energies (20 atoms, 32 k-points, bands at 8 k-points): 14 s on 16 vCPUs (Intel Xeon).", "Together these used 12 vCPU-minutes."]}}